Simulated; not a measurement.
{"formula": "Ta5Ge3", "space_group": "I4/mcm", "property": "relaxed structure and ground state", "method": {"name": "HSEsol", "program": "dft", "in_general": "The crystal is relaxed with density functional theory in a plane-wave PAW code, using HSEsol, a hybrid of PBEsol with a quarter of exact exchange at short range, with spin. DFT starts from a learned potential's guess (PET-MAD or PET-OMat) where that lies near the starting structure, and from the starting structure too where the guess goes far. A few collinear magnetic orders are tried wherever a moment survives, and the relaxation keeps the starting symmetry unless such an order lowers it. All this is at 0 K, for perfectly ordered crystals, without zero-point energy, spin–orbit coupling, a Hubbard U or long-range dispersion forces. Here r²SCAN relaxes each crystal first and searches its magnetic orders. HSEsol then relaxes it again on a coarser k-mesh, and its energy is corrected to the usual mesh by the change that r²SCAN shows between the two. In HSE06, where we tested it, that leaves an error of about 2 meV per atom in an insulator, and up to 20 in a metal. Where both functionals give a crystal no moments and a gap of over 0.15 eV, and r²SCAN shows that the coarser mesh displaces its structure, that is corrected in the same way.", "caveats": ["HSEsol keeps HSE06's screening length, which HSE06's authors chose partly by its agreement with 13 solids' measured band gaps."]}, "notes": ["HSEsol began from r²SCAN's result, and ran on a coarser k-mesh. Its energy is corrected to the usual mesh by the change that r²SCAN shows between the two, which in a metal leaves it uncertain by 5 to 20 meV per atom."], "structure": {"cell": {"a": 6.575, "c": 11.939}, "sites": [["Ta", "4c", 0, 0, 0], ["Ta", "16l", 0.1613, 0.6613, 0.1533], ["Ge", "4a", 0, 0, 0.25], ["Ge", "8h", 0.3644, 0.8644, 0]], "relaxed_in": "HSEsol", "starting_structure": "a calculated one from the Materials Project", "before_relaxation": {"space_group": "I4/mcm", "cell": {"a": 6.635, "c": 12.017}, "sites": [["Ta", "4c", 0, 0, 0], ["Ta", "16l", 0.1608, 0.6608, 0.1538], ["Ge", "4a", 0, 0, 0.25], ["Ge", "8h", 0.3641, 0.8641, 0]]}}, "values": {"volume_Å3_per_atom": 16.13, "density_g_per_cm3": 14.45, "formation_energy_eV_per_atom": -0.535, "band_gap_eV": 0.0, "magnetic_order": "none"}, "notes_on_the_results": {"notes": ["Relaxed Ta₅Ge₃: space group I4/mcm, 16 atoms in the primitive cell, 16.13 Å³ per atom, 14.45 g/cm³", "Neighbours: Ta1 has 6 Ge (4 at 2.56 and 2 at 2.98 Å) and 8 Ta at 3.07 Å. Ta2 has 5 Ge (1 at 2.63, 2 at 2.68 and 2 at 2.72 Å) and 10 Ta at 2.84 to 3.49 Å. Ge1 has 10 Ta (8 at 2.72 and 2 at 2.98 Å). Ge2 has 1 Ge at 2.52 Å and 8 Ta (2 at 2.56, 2 at 2.63 and 4 at 2.68 Å).", "Formation energy: −0.535 eV per atom, from bcc Ta (space group Im-3m) and Ge (space group Fd-3m).", "Magnetism: no moments. No lower state with moments came from a search in r²SCAN, or from a start with high spins in HSEsol.", "r²SCAN had relaxed the crystal to 16.50 Å³ per atom.", "Band gap (HSEsol): none, so it is a metal."]}, "run_times": {"this_calculation": ["r²SCAN single point, 6 runs (16 atoms): from 7 s (147 k-points, light settings) to 18 s (32 k-points, spin-polarised) on 4 vCPUs, summing to 73 s.", "r²SCAN single point (16 atoms, 432 k-points): 9 s on 16 vCPUs (Intel Xeon).", "r²SCAN relaxation (16 atoms, 144 k-points, 5 steps): 13 s on 16 vCPUs (AMD EPYC).", "HSEsol single point (16 atoms, 75 k-points): 1.8 min on 16 vCPUs (AMD EPYC).", "HSEsol single point, 2 runs (16 atoms, 75 k-points, spin-polarised): 2.6 to 6.0 min each on 32 vCPUs (AMD EPYC).", "HSEsol relaxation (16 atoms, 75 k-points, 6 steps): 10 min on 16 vCPUs (Intel Xeon).", "Together these used 8.1 vCPU-hours."]}}